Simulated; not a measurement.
{"formula": "Ni31Si12", "space_group": "P321", "property": "phonon spectrum", "method": {"name": "harmonic phonons by finite displacements in r²SCAN", "program": "Our DFT code for the forces and phonopy 4.13 for the interpolation, with our own scripts for the force constants and sums", "known_error": "In our tests of r²SCAN, 11 of 136 crystals with a measured structure had an imaginary mode, and in 7 crystals whose lowest mode was at 20i to 73i cm⁻¹, VASP's lay within 9 cm⁻¹ of it."}, "notes": ["The force constants are from frozen waves at 4 distinct wavevectors, on a superlattice that is at least 13 Å across. The softest waves were calculated again with more k-points.", "The electrons are smeared by 0.15 eV, which weakens any anomaly that comes from the Fermi surface.", "The zone's boundary is listed only where a wave doubles the cell.", "In a metal an imaginary mode can depend on the functional: in our test on a compound without moments, one of about 70i cm⁻¹ in r²SCAN was a real 75 in PBEsol.", "The k-points can move a metal's low modes far: in our tests a denser mesh raised one by half in one metal, and made a large imaginary one real in another.", "The dispersion's lines are in the reciprocal axes of the conventional cell, and run from Γ up to the wave that doubles the primitive cell. A point with * is interpolated, which is least sure for the lowest branches, and can make a real mode imaginary. Only the lowest and the highest modes are listed, and … stands for the rest.", "A negative frequency is an imaginary one."], "caution": "Some of these results are doubtful; see the notes after them.", "structure": {"cell": {"a": 6.596, "c": 12.156}, "sites": [["Ni", "1a", 0, 0, 0], ["Ni", "2c", 0, 0, 0.4028], ["Ni", "2d", "1/3", "2/3", 0.0669], ["Ni", "2d", "1/3", "2/3", 0.573], ["Ni", "6g", 0.0335, 0.3577, 0.1949], ["Ni", "6g", 0.0364, 0.7022, 0.6979], ["Ni", "6g", 0.0604, 0.6921, 0.9036], ["Ni", "6g", 0.0792, 0.4127, 0.4047], ["Si", "2c", 0, 0, 0.207], ["Si", "2d", "1/3", "2/3", 0.2734], ["Si", "2d", "1/3", "2/3", 0.7748], ["Si", "3e", 0.3509, 0, 0], ["Si", "3f", 0.682, 0, 0.5]], "relaxed_in": "r²SCAN", "starting_structure": "a measured one from the Crystallography Open Database"}, "values": {"has_imaginary_modes": true, "most_imaginary_frequency_cm-1": -15, "most_imaginary_at": "Γ", "highest_frequency_cm-1": 422, "optical_frequencies_at_gamma_cm-1": [-15, 57, 57, 79, 79, 95, 95, 100, 103, 103, 111, 111, 111, 118, 118, 126, 126, 130, 136, 137, 138, 138, 140, 140, 145, 152, 152, 154, 158, 158, 159, 159, 169, 169, 169, 170, 171, 171, 172, 177, 179, 179, 183, 183, 186, 186, 195, 195, 196, 203, 203, 206, 208, 208, 212, 213, 215, 215, 219, 219, 219, 220, 228, 228, 232, 233, 233, 233, 237, 237, 243, 243, 243, 244, 244, 254, 254, 257, 261, 261, 263, 271, 271, 273, 274, 280, 286, 286, 295, 295, 295, 302, 302, 305, 305, 308, 320, 343, 343, 354, 356, 363, 363, 364, 368, 377, 377, 377, 385, 385, 387, 387, 389, 390, 390, 391, 391, 396, 396, 405, 410, 410, 420, 420, 422, 422], "frequencies_at_zone_boundary_cm-1": {"A": [13, 36, 36, 41, 41, 76, 76, 83, 86, 98, 98, 102, 102, 102, 115, 115, 115, 115, 122, 125, 132, 132, 133, 133, 138, 140, 140, 145, 150, 150, 152, 156, 160, 162, 162, 162, 169, 170, 170, 172, 172, 174, 174, 175, 182, 182, 188, 188, 193, 195, 195, 195, 204, 204, 204, 208, 208, 212, 215, 218, 218, 219, 219, 221, 222, 224, 224, 227, 233, 233, 237, 239, 239, 243, 243, 244, 244, 246, 247, 251, 251, 261, 261, 264, 267, 273, 273, 281, 286, 287, 287, 293, 294, 294, 298, 302, 302, 308, 311, 318, 343, 343, 354, 356, 363, 364, 364, 371, 376, 377, 377, 386, 386, 387, 387, 390, 390, 390, 392, 392, 395, 395, 406, 410, 410, 420, 420, 422, 422], "M": [28, 65, 72, 80, 85, 87, 88, 92, 93, 100, 107, 109, 109, 110, 113, 120, 121, 124, 127, 128, 129, 135, 138, 140, 141, 143, 145, 151, 153, 153, 157, 158, 160, 164, 166, 167, 168, 170, 172, 172, 177, 178, 179, 180, 183, 184, 186, 186, 188, 190, 196, 196, 198, 198, 199, 202, 206, 207, 211, 215, 215, 216, 216, 221, 222, 223, 226, 226, 229, 229, 231, 234, 238, 238, 241, 243, 243, 246, 246, 251, 253, 256, 258, 262, 264, 265, 270, 276, 279, 279, 289, 292, 293, 294, 299, 301, 302, 309, 309, 314, 344, 346, 353, 355, 358, 362, 365, 367, 375, 380, 381, 385, 387, 388, 388, 390, 392, 392, 393, 394, 396, 397, 407, 408, 409, 418, 418, 418, 419], "L": [36, 66, 78, 80, 83, 90, 92, 94, 98, 99, 99, 102, 110, 110, 112, 117, 119, 126, 127, 129, 132, 135, 138, 139, 144, 146, 147, 149, 151, 151, 157, 158, 160, 164, 167, 169, 169, 169, 170, 172, 174, 176, 179, 182, 182, 185, 186, 187, 190, 191, 192, 195, 196, 198, 200, 204, 208, 211, 211, 212, 212, 215, 216, 219, 220, 223, 223, 224, 228, 229, 230, 235, 238, 239, 239, 244, 245, 246, 248, 252, 253, 255, 257, 263, 263, 272, 273, 277, 279, 281, 288, 290, 290, 291, 301, 304, 304, 308, 309, 311, 343, 346, 353, 356, 359, 362, 366, 366, 375, 380, 381, 385, 387, 388, 388, 390, 391, 392, 393, 394, 396, 397, 407, 408, 409, 418, 418, 419, 419]}, "dispersion_cm-1": {"(ζ, 0, 0)": {"ζ = 0": [-15, 0, 0, 0, 57, 57, 79, 79, 95, 95, 100, 103, 103, 111, 111, 111, 117, 118, 126, 126, 130, 136, 137, "…", 396, 396, 405, 410, 410, 420, 420, 422, 422], "ζ = 1/4*": [14, 42, 45, 66, 76, 83, 87, 89, 93, 96, 100, 105, 106, 110, 114, "…", 409, 419, 419, 420, 420], "ζ = 1/2": [28, 65, 72, 80, 85, 87, 88, 92, 93, 100, 107, 109, 109, 110, 113, "…", 408, 409, 418, 418, 418, 419]}, "(ζ, ζ, 0)": {"ζ = 0": [-15, 0, 0, 0, 57, 57, 79, 79, 95, 95, 100, 103, 103, 111, 111, 111, 117, 118, 126, 126, 130, 136, 137, "…", 396, 396, 405, 410, 410, 420, 420, 422, 422], "ζ = 1/3*": [35, 76, 76, 87, 87, 89, 95, 95, 96, 99, 99, 110, 111, 111, 114, 120, 120, 126, 128, 128, 132, 132, 135, "…", 407, 408, 408, 418, 418, 419, 419], "ζ = 1/2": [28, 65, 72, 80, 85, 87, 88, 92, 93, 100, 107, 109, 109, 110, 113, "…", 408, 409, 418, 418, 418, 419]}, "(0, 0, ζ)": {"ζ = 0": [-15, 0, 0, 0, 57, 57, 79, 79, 95, 95, 100, 103, 103, 111, 111, 111, 117, 118, 126, 126, 130, 136, 137, "…", 396, 396, 405, 410, 410, 420, 420, 422, 422], "ζ = 1/4*": [-5, 20, 20, 44, 50, 54, 75, 80, 96, 99, 101, 102, 103, 107, 109, "…", 410, 410, 420, 420, 422, 422], "ζ = 1/2": [13, 36, 36, 41, 41, 76, 76, 83, 86, 98, 98, 102, 102, 102, 115, 115, 115, 115, 122, 125, 132, 132, "…", 395, 395, 406, 410, 410, 420, 420, 422, 422]}}, "density_of_states": {"bin_width_cm-1": 25, "percent_of_modes": [0, 1, 2, 5, 7, 8, 10, 10, 10, 10, 7, 6, 4, 2, 5, 10, 5], "percent_imaginary": "<0.1"}, "mean_frequency_cm-1": null, "zero_point_energy_meV_per_atom": null, "vibrational_entropy_J_per_K_mol_atoms": null, "isochoric_heat_capacity_J_per_K_mol_atoms": null}, "ground_state": {"method": "r²SCAN", "program": "our DFT code", "energy_above_hull_meV_per_atom": 2, "magnetic_order": "none"}, "notes_on_the_results": {"notes": ["There are imaginary modes at 1 of the 4 wavevectors that were calculated. The lowest calculated mode is 15i cm⁻¹ at Γ. It has 95% of its kinetic energy on Ni. Ni moves furthest. So the crystal, as calculated, would probably distort at 0 K, unless zero-point motion prevents it. Heat can make such a structure stable, which harmonic phonons can't show.", "The sums over the modes don't count as values, since they need every mode to be real. With every imaginary mode taken as a real one of the same size, the sums over the zone give a mean frequency of 235 cm⁻¹, a zero-point energy of 43.7 meV per atom, and at 298 K an entropy of 26.0 and a heat capacity of 22.1 J/(K·mol of atoms). The lowest gap in the spectrum runs from 320 to 343 cm⁻¹."]}, "run_times": {"this_property": ["Our DFT code, r²SCAN single point, 336 runs: from 61 s (43 atoms, 144 k-points) to 18 min (86 atoms, 144 k-points) on 16 vCPUs (AMD EPYC), summing to 46 h.", "phonopy, phonon spectrum and thermal properties from given force constants (43 atoms): 6 s on 4 vCPUs (Intel Xeon).", "phonopy, phonon density of states from given force constants (43 atoms): 3 s on 4 vCPUs (Intel Xeon).", "phonopy, phonon dispersion from given force constants (43 atoms): 2 s on 4 vCPUs (Intel Xeon).", "Together these used 735 vCPU-hours."]}}